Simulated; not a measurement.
{"formula": "Na2WO4", "space_group": "Fd-3m", "property": "the electronic and static permittivities, Born charges and optical vibrations at Γ", "method": {"name": "the dielectric response, starting from the crystal as relaxed in PBEsol", "program": "our DFT code", "run_in": "PBEsol", "as_run": ["Our DFT code calculated the response to a field and the vibrations at Γ by perturbation theory in PBEsol, for the relaxed crystal."], "by_quantity": ["birefringence: PBEsol, of the electrons alone, at long wavelengths; in size", "refractive index: PBEsol, of the electrons alone, at long wavelengths"], "in_general": "Perturbation theory gives the electronic permittivity and, except in most magnets, the Born charges. Where it can't take the ground state's functional, another stands in. Harmonic vibrations give the ions' part. Against measurements, r²SCAN's electronic permittivity was typically 5% off (HSE06's 2%), at worst 31% high or 66% low, and the top frequency 3%. Across 120 crystals, r²SCAN's static permittivity was typically 4% off below 20, and 21% above. Our DFT code gives the electrons' response and force constants. A repeat uses VASP. Our own scripts take slopes where runs give only forces or Berry phases, impose symmetry and sum rules, find the modes, and apply Gonze and Lee's formulas."}, "notes": ["Our DFT code calculated the response to a field and the vibrations at Γ by perturbation theory in PBEsol, for the relaxed crystal."], "structure": {"origin_choice": 2, "cell": {"a": 9.109}, "sites": [["Na", "16c", 0, 0, 0], ["W", "8b", 0.375, 0.375, 0.375], ["O", "32e", 0.2617, 0.2617, 0.2617]], "relaxed_in": "PBEsol", "starting_structure": "a measured one from the Crystallography Open Database"}, "values": {"electronic_permittivity": 2.87, "static_permittivity": 6.1, "refractive_index": 1.693, "birefringence": 0, "lowest_optical_vibration_at_Γ_in_cm⁻¹": 89, "highest_vibration_at_Γ_without_the_longitudinal_shift_in_cm⁻¹": 925, "highest_vibration_at_Γ_with_the_longitudinal_shift_in_cm⁻¹": 925}, "notes_on_the_results": {"notes": ["Electronic permittivity ε∞, with the ions held: 2.87. Well below the gap and above the vibrations, the mean gives a refractive index of 1.693.", "Born charges in e, as means over directions: Na +1.24 (principal values +0.78, +1.48 and +1.48), W +3.18, O −1.42 (principal values −2.51, −0.87 and −0.87).", "Static permittivity, with the ions free and the cell held: 6.09. Of the 3.22 that the ions add to the mean, 1.08 comes from the vibration at 219 cm⁻¹ (kinetic energy 96% Na), 0.98 from that at 162 cm⁻¹ (81% Na and 16% W) and 0.72 from that at 289 cm⁻¹ (84% O). The polar vibrations' mean frequency, weighted by what each adds and taken over inverse squares, is 216 cm⁻¹.", "Optical vibrations at Γ, without the longitudinal shift, in cm⁻¹: 89 (×3), 120 (×3), 162* (×3), 165 (×3), 195 (×2), 219* (×3), 231 (×3), 278, 289* (×3), 307 (×2), 364 (×3), 371 (×2), 807 (×3), 822* (×3), 920, 925. Those marked * are infrared-active. The lowest one's kinetic energy is 82% W and 18% O, and the highest one's 100% O. With the field that a long polar wave brings, the polar vibrations reach 889 cm⁻¹ at most, so the highest frequency is still the 925 of one that isn't polar."]}, "run_times": {"this_calculation": ["Our DFT code, PBEsol DFPT Γ-point phonons, permittivity and Born charges with their ground state (14 atoms, 4×4×4 k-mesh): 50 s on 4 vCPUs (AMD EPYC)."]}}